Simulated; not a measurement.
{"formula": "Ca2BiH", "space_group": "P4/nmm", "property": "spin–orbit splittings at the band edges", "method": {"name": "r²SCAN with spin–orbit coupling", "program": "dft", "known_error": "In our tests on 11 semiconductors with no atom heavier than tellurium, r²SCAN's split-off energies were typically 5% under the measured ones (in Carrier and Wei, arXiv:cond-mat/0403409), while its gaps are usually too narrow, and its spin splittings have had only one test against measurement (Sakano et al., arXiv:1205.3005)."}, "notes": ["The bands, and so the gap, were made self-consistent with spin–orbit coupling, with no atom moved.", "The crystal has an inversion, which with time reversal keeps every level twofold, so no band's spins are split.", "Coordinates of k are in the reciprocal axes of the conventional cell.", "The remaining notes are on the crystal's structure and ground state.", "Without spin–orbit coupling, the gap in r²SCAN of a compound of Pb, Bi or Po can be far wider than the real one, as it is in PbTe and Bi₂Te₃.", "With spin–orbit coupling a gap in r²SCAN is usually too narrow, so it needn't be nearer the real one than the gap without."], "caution": "Some of these results are doubtful; see the notes after them.", "values": {"r²SCAN_gap_without_the_coupling_eV": 0.67, "r²SCAN_gap_with_the_coupling_eV": 0.31, "valence_top_at": "Z", "conduction_bottom_at": "near k = (0.5, 0.49, 0)", "valence_spin_splitting_meV": 0, "valence_spin_splitting_coefficient_α_eV_Å": 0, "conduction_spin_splitting_meV": 0, "conduction_spin_splitting_coefficient_α_eV_Å": 0}, "structure": {"origin_choice": 2, "cell": {"a": 4.656, "c": 8.762}, "sites": [["Ca", "2a", 0.75, 0.25, 0], ["Ca", "2c", 0.25, 0.25, 0.3477], ["Bi", "2c", 0.25, 0.25, 0.7204], ["H", "2c", 0.25, 0.25, 0.0848]], "relaxed_in": "r²SCAN", "starting_structure": "a calculated one, made by putting other elements into a structure from the Materials Project or the Crystallography Open Database and relaxing it with the learned potential PET-OMat"}, "ground_state": {"method": "r²SCAN", "program": "dft", "energy_above_hull_meV_per_atom": 0, "magnetic_order": "none"}, "notes_on_the_results": {"notes": ["Without the coupling, the valence edge at Z has three levels within 358 meV. With it, the second pair of levels there lies 244 meV lower than the first, and the third 791 meV lower. The closest fit to one threefold level has a split-off energy of 615 meV. That doesn't count as a value, since levels so far apart may be unrelated, and fit by chance.", "Without the coupling, the conduction edge isn't a threefold level that lies clear of the other bands, so it gets no split-off energy."]}, "run_times": {"this_property": ["r²SCAN+SOC single point with band energies (8 atoms, 72 k-points, with a search for the band edges over many further k-points): 11 s on 16 vCPUs (AMD EPYC)."]}}